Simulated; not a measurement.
{"formula": "CaMo2O4", "space_group": "Fd-3m", "property": "altermagnetism and spin splitting", "method": {"name": "r²SCAN+U (U = 2.7 eV on Mo)", "program": "dft", "known_error": "Its classing of a given order agreed with a second analysis for all 137 antiferromagnets in our tests, so it is as sure as the calculated order and structure."}, "notes": ["These values belong to the calculated collinear order, which may well not be the real one, and another order would have others.", "The remaining notes are on the crystal's structure and ground state.", "The gap in r²SCAN+U may be too narrow, but a U on Mo or W can also open a gap in a crystal that is really a metal.", "r²SCAN+U can choose the wrong magnetic order, or give one to a crystal that really has none."], "caution": "The crystal's structure or ground state is in some doubt; see the notes after the results.", "structure": {"origin_choice": 2, "cell": {"a": 9.142}, "sites": [["Ca", "8a", 0.125, 0.125, 0.125], ["Mo", "16d", 0.5, 0.5, 0.5], ["O", "32e", 0.2656, 0.2656, 0.2656]], "relaxed_in": "r²SCAN+U (U = 2.7 eV on Mo)", "starting_structure": "a calculated one from the Materials Project"}, "values": {"is_altermagnet": false, "largest_spin_moment_within_a_sphere_μB": 1.77, "best_other_order_less_best_altermagnet_meV_per_magnetic_atom": -0.6}, "ground_state": {"method": "r²SCAN+U", "program": "dft", "energy_above_hull_meV_per_atom": 34, "magnetic_order": "antiferromagnetic"}, "notes_on_the_results": {"notes": ["In the calculated order, spins are opposed in 2/3 of the Mo–Mo pairs at 3.23 Å. The real crystal's pattern can be another.", "It isn't an altermagnet, since a translation takes one spin's atoms to the other's, which makes the two spins' bands the same at every k-point. Of the orders that were searched, the best altermagnet lies 0.6 meV per Mo higher. That compares the best order of each sort on the structure and k-points of the search's rougher runs, and so leaves out what each gains by relaxing.", "The remaining notes are on the crystal's structure and ground state.", "The crystal lies 34 meV per atom above another structure of this formula, one from the Materials Project in space group Pnma.", "In its magnetic order, a distortion strains the crystal by up to 2.2% and shifts atoms by up to 0.06 Å, which is averaged out in the structure that is given.", "A U works against bonds between atoms of Mo or W, and favours moments in their place: in our tests with r²SCAN, it removed the pairs of MoO₂'s measured structure, and took the real La₂Mo₂O₇ from 9 to 67 meV per atom above the hull. Here such atoms have moments and lie near enough to bond, so those moments, the structure and any gap may be false, and the crystal may seem more stable than it is."]}}